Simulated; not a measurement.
{"formula": "Sr2YAsO6", "space_group": "Fm-3m", "property": "point defect", "of": {"defect": "Y vacancy"}, "method": {"name": "r²SCAN supercell at one k-point, searched from several starting structures in PBEsol, corrected for its size, and set against HSE06's band edges", "program": "VASP 6.6.1, with our DFT code for the band edges and the permittivity, and pydefect 0.10.1 for the correction"}, "notes": ["Each charge's spin was chosen at a k-point that splits degenerate levels, and in PBEsol unless another came close there, so a higher one may be the true one. Only the nearest neighbours are listed, so longer bonds may be left out.", "The remaining notes are on the crystal's structure and ground state.", "The gap in r²SCAN is typically 20 to 30% too narrow, by our tests."], "caution": "Some of these results are doubtful; see the notes after them.", "structure": {"cell": {"a": 8.038}, "sites": [["Sr", "8c", 0.25, 0.25, 0.25], ["Y", "4a", 0, 0, 0], ["As", "4b", 0.5, 0.5, 0.5], ["O", "24e", 0.2719, 0, 0]], "relaxed_in": "r²SCAN", "starting_structure": "a guess, made by putting other elements into a known structure and scaling its cell"}, "values": {"stable_charges": null, "transition_levels": null, "formation_energy_with_fermi_level_at_valence_band_top_eV": null, "formation_energy_with_fermi_level_in_mid_gap_eV": null}, "ground_state": {"method": "r²SCAN", "program": "our DFT code", "energy_above_hull_meV_per_atom": 67, "magnetic_order": "none"}, "notes_on_the_results": {"notes": ["Charges from +3 to −3 were calculated, in a supercell of 60 atoms whose images lie 9.8 Å apart. There, at one mean-value k-point, away from Γ, VASP relaxed 33 defect structures with PBEsol, and then, with r²SCAN, the best at each charge that the defect held. A relaxation stops, often at its first step in the second functional, once it is predicted to gain under 4 meV more in the first or 8 meV in the second, and that gain is counted. One that runs out of steps may have up to 50 meV left. The size correction (after Kumagai and Oba) uses a static permittivity of 26.", "The band edges are HSE06's, by our DFT code, 5.8 eV apart. Aligned by the mean electrostatic potential, HSE06's valence-band top lies 0.79 eV below r²SCAN's, and its conduction-band bottom 0.37 eV above r²SCAN's, whose gap is 4.66 eV with the supercell's settings. Unless it is said below, a deep level stays put while those edges move, so its depth changes by that edge's shift.", "The defect's levels aren't settled, since at a charge of −2 and −3 the whole cell rearranged. Started from the same rearrangement, the perfect supercell falls by 0.53 eV in PBEsol, so at the search's rough settings the crystal itself isn't stable.", "The study goes on without counting those runs of the defect, so none of the numbers below is settled. That leaves no calculated state at a charge of −2, though one there may be stable. It may lie far lower, so any formation energy below may be far too high, and any charge beyond those that were calculated is a guess. Started from the distortion around one of the defect's states, the perfect supercell falls by 0.53 eV in PBEsol, and each state's energy may hold a gain of that kind. As the Fermi level rises through the gap, the defect's charge goes from +3 to +2, then +1, then 0, then −3. (+3/+2) lies 0.82 eV above the valence-band top and 5.00 eV below the conduction-band bottom. (+2/+1) lies 1.06 eV above the valence-band top and 4.76 eV below the conduction-band bottom. (+1/0) lies 1.26 eV above the valence-band top and 4.57 eV below the conduction-band bottom. (0/−3) isn't settled: at a charge of −2, a state that holds its hole may be missing. Whatever that state's energy, the charges −1 and −3 cross 1.21 eV above the valence-band top and 4.61 eV below the conduction-band bottom. The charge of 0 may not be stable at all, since the state at a charge of −2 may lie lower.", "At a charge of −3, its 6 nearest O (at first 2.19 Å away) move about 0.05 Å outwards. At a charge of 0, with one unpaired electron and 93% of the atoms' spin on two O, one O atom nearby moves 1.2 Å, and then has 1 O at 1.34 Å, while one other O atom moves 0.7 Å towards the site. At a charge of +1, with two unpaired electrons and 81% of the atoms' spin on two O, one O atom nearby moves 1.1 Å towards the site, and then has 1 O at 1.25 Å, while one other O atom moves 1.0 Å towards the site. At a charge of +2, with one unpaired electron and 86% of the atoms' spin on three O, one O atom nearby moves 1.7 Å towards the site, and then has 2 O at 1.35 Å. At a charge of +3, one O atom nearby moves 1.6 Å, and then has 2 O at 1.40 to 1.60 Å, while one other O atom moves 1.4 Å towards the site, and 4 atoms have between them formed 2 O–O bonds of 1.39 Å.", "Formation energy, not settled: −1.37 eV with the Fermi level in mid-gap (0.02 eV at the valence-band top and −10.10 eV at the conduction-band bottom), under the conditions of growth that favour the defect most, with a chemical potential, counted from the element at 0 K, of −8.07 eV for Y, in equilibrium with O₂ gas at 1000 K and 1 bar, solid SrY₂O₄ from the Materials Project and solid SrO from the Materials Project. Under the conditions that favour it least, it costs 2.82 eV more. Where the energy is below zero, the defect would form until it had moved the Fermi level. These energies put the crystal 67 meV per atom above its competing phases of other formulas, so it is taken as level with them, which narrows the chemical potentials' range or fixes them.", "At a charge of 0 the defect can capture an electron from the conduction-band bottom, which frees 4.05 eV. Its luminescence isn't settled, since its levels aren't, so these numbers are only for information. The atoms then move, by 6.3 amu^½ Å in mass-weighted distance, and give 1.78 eV to phonons, so the emission peaks at 2.27 eV. Of that relaxation, 0.49 eV is the correction for the cell's size, mostly for the ions' polarisation beyond it. The motion and its forces are only those within the cell. By the forces that set off that motion, the phonons' mean energy is 81 meV, and so the Huang–Rhys factor is 22. That makes the band 0.89 eV wide at half its height in the cold, and 0.93 eV at 300 K. The two states' parabolas cross 0.73 eV up, which is the classical barrier to capture without light. Any error in HSE06's gap passes into these energies. This capture is at the level (0/−1), 1.78 eV above the valence-band top and 4.05 eV below the conduction-band bottom. That isn't among the levels above, since the state at a charge of −1 misses being stable by 0.38 eV where it comes nearest. In that state, one O atom nearby moves 1.6 Å, and then has 1 O at 1.50 Å.", "At a charge of −1, −2 and −3 at least one starting structure didn't settle, or rearranged the whole cell, and is left out. At a charge of −1 or above, the vacancy's holes can bond the anions around it in many ways. So further starting structures brought those anions together, or moved one towards the empty site. The most promising new structures, if any, were also relaxed in r²SCAN, and count where it finds them clearly lower. A still lower one isn't ruled out. Not every starting structure settled in the search for a distortion that traps a hole at a charge of −3, so a lower state at a charge of −2 may have been missed.", "These further numbers aren't settled. States at a charge of −2 and −3 aren't counted, since the whole cell rearranged. If they are counted, then by r²SCAN's own states, at +3, +2, +1, 0, −1, −2 and −3, (−2/−3) lies 1.81 eV inside the valence band, (0/−3) lies 1.27 eV above the valence-band top and the uncounted state at a charge of −2 misses being stable by 3.08 eV. A rearranged cell's energy may include the 0.53 eV that the perfect supercell gains too. The formation energy in mid-gap is then −1.77 eV, under the conditions of growth that favour the defect most."], "on_the_method": {"known_error": "This sort of defect wasn't checked systematically, but donors' levels deeper than 0.1 eV were 0.4 eV from measured ones on average, and anion vacancies' 0.6 eV; formation energies were 0.5 eV off for Schottky and Frenkel pairs, nearly all in halides, and a like calculation of neutral oxygen vacancies was 0.8 eV off."}}, "run_times": {"this_property": ["Our DFT code, r²SCAN single point (10 atoms, 4×4×4 k-mesh): 8 s on 4 vCPUs (Intel Xeon).", "Our DFT code, HSE06 single point (10 atoms, 4×4×4 k-mesh): 11 s on 16 vCPUs (Intel Xeon).", "Our DFT code, r²SCAN single point with band energies (10 atoms, 5×5×5 k-mesh, bands at 4 k-points): 8 s on 4 vCPUs (Intel Xeon).", "Our DFT code, r²SCAN DFPT Γ-point phonons, permittivity and Born charges with their ground state (10 atoms, 4×4×4 k-mesh, further k-points of its own for the field's response): 59 s on 4 vCPUs (Intel Xeon).", "pydefect, finite-size charge corrections, 43 runs: 2 to 3 s each on 4 vCPUs (Intel Xeon), summing to 88 s.", "Its runs, timed or not, include those on the perfect crystal, and any on an element, but not those behind its hull of competing phases."]}}